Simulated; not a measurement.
{"formula": "Sr3Se2S", "space_group": "P-3m1", "property": "Seebeck coefficient against doping and temperature", "of": {"carriers": "electrons"}, "method": {"name": "Boltzmann equation at a constant relaxation time, on r²SCAN's bands with spin–orbit coupling and without rVV10", "program": "The DFT code and BoltzTraP2 26.3.1", "known_error": "In our only tests with gaps over 1 eV in r²SCAN, on three oxides and TiCoSb, whose gaps reach 2.2 eV, it fell short of all 14 measured coefficients, typically by a third. Our checks add no k-points between the lines that a note describes, so a value can occasionally be off by several times what they show, above all where many bands cross near an edge, as in a supercell."}, "notes": ["Each mass is that of one parabolic band with as many electrons and the same conductivity or Seebeck coefficient.", "The values without an axis are for grains of all orientations side by side.", "While one sign of carrier conducts, the coefficient depends on how the relaxation time changes with energy, and not on its length. The second set of values has scattering in proportion to the density of states, which in doped crystals missed measurements by more, nearly always falling short, and sometimes had the wrong sign.", "The highest power factor is sought among the dopings of 10¹⁷ to 10²¹ per cm³ that give the coefficient the carriers' own sign, and leave the Fermi level within 0.5 eV of the gap.", "Doping only moves the Fermi level in the static crystal's bands, which is crude at 10²¹ per cm³. Phonon drag and polarons are left out, and whether the crystal can be so doped or so heated isn't calculated.", "The remaining notes are on the crystal's structure and ground state.", "The gap in r²SCAN+rVV10 is typically 20 to 30% too narrow, by our tests."], "values": {"net_doping_per_cm3": [1e+18, 1e+19, 1e+20, 1e+21], "seebeck_coefficient_microvolt_per_K": {"300 K": [-493, -297, -123, -30], "600 K": [-583, -386, -197, -60], "900 K": [-636, -438, -245, -87]}, "seebeck_coefficient_with_scattering_by_density_of_states_microvolt_per_K": {"300 K": [-448, -254, -90, -17], "600 K": [-537, -340, -156, -36], "900 K": [-589, -391, -200, -55]}, "seebeck_coefficient_by_axis_microvolt_per_K": {"a": {"300 K": [-493, -297, -123, -30], "600 K": [-583, -386, -197, -60], "900 K": [-636, -438, -245, -88]}, "c": {"300 K": [-493, -297, -123, -30], "600 K": [-583, -386, -197, -60], "900 K": [-636, -438, -245, -85]}}, "conductivity_over_relaxation_time_1e18_per_ohm_m_s": {"300 K": [0.07, 0.69, 6.8, 63], "600 K": [0.068, 0.68, 6.7, 62], "900 K": [0.066, 0.66, 6.6, 62]}, "conductivity_over_relaxation_time_by_axis_1e18_per_ohm_m_s": {"a": {"300 K": [0.07, 0.7, 6.9, 63], "600 K": [0.068, 0.68, 6.7, 63], "900 K": [0.067, 0.67, 6.6, 62]}, "c": {"300 K": [0.069, 0.69, 6.8, 63], "600 K": [0.068, 0.68, 6.7, 62], "900 K": [0.066, 0.66, 6.6, 61]}}, "fermi_level_above_the_conduction_band_bottom_eV": {"300 K": [-0.08, -0.02, 0.07, 0.35], "600 K": [-0.22, -0.1, 0.04, 0.34], "900 K": [-0.38, -0.2, 0.0, 0.33]}, "conductivity_mass_in_electron_masses": {"300 K": [0.41, 0.41, 0.41, 0.45], "600 K": [0.41, 0.42, 0.42, 0.45], "900 K": [0.42, 0.42, 0.43, 0.46]}, "seebeck_mass_in_electron_masses": {"300 K": [1.0, 1.0, 1.0, 1.0], "600 K": [1.0, 1.0, 1.0, 1.0], "900 K": [1.0, 1.0, 1.0, 1.0]}, "highest_power_factor_over_relaxation_time_1e10_W_per_m_K2_s": {"300 K": 10, "600 K": 29, "900 K": 51}, "doping_at_that_power_factor_per_cm3": {"300 K": 9e+19, "600 K": 2e+20, "900 K": 4e+20}, "seebeck_coefficient_at_that_power_factor_microvolt_per_K": {"300 K": -133, "600 K": -134, "900 K": -136}, "gap_of_these_bands_eV": 2.54}, "structure": {"cell": {"a": 4.359, "c": 10.686}, "sites": [["Sr", "1a", 0, 0, 0], ["Sr", "2d", "1/3", "2/3", 0.3406], ["Se", "2d", "1/3", "2/3", 0.8297], ["S", "1b", 0, 0, 0.5]], "relaxed_in": "r²SCAN+rVV10", "starting_structure": "a calculated one from the Open Quantum Materials Database"}, "ground_state": {"method": "r²SCAN+rVV10", "program": "dft", "energy_above_hull_meV_per_atom": 5, "magnetic_order": "none"}, "notes_on_the_results": {"notes": ["The bands have a gap of 2.54 eV, against a gap of 2.66 eV without spin–orbit coupling.", "Within 0.3 eV of their bottom, the conduction bands have minima at M (3 valleys). Valleys with a barrier of under 15 meV between them count as one. Where two bands cross, the interpolation can make the crossing look like a valley.", "The sums count the calculated bands' states within 1.2 eV of the band edges, with BoltzTraP2's limit on the Fermi function's argument (fd._FD_XMAX) set to 60. For the second set, our script finds the mean squared velocity at each energy in bins of 0.005 meV, on up to eight randomly shifted k-meshes.", "BoltzTraP2 interpolated the bands from 469 k-points that symmetry leaves distinct, and misses further points near the edges by about 1 meV. The crystal's lattice planes lie up to 10.7 Å apart, so each k-point near a band edge was put on a line of 12 across the zone, at right angles to those planes. As a check, the sums were repeated with lines of half as many, and with a Fourier series that is smoother from one line to the next, each time with other random shifts. That changes the given tables of Seebeck coefficients and conductivities by 3% or less, with a coefficient's size taken as at least 86 μV/K and at most 500."]}, "run_times": {"this_property": ["r²SCAN single point, 2 runs (6 atoms): 6 s (81 k-points) and 7 s (243 k-points) on 4 vCPUs (AMD EPYC).", "r²SCAN single point with band energies, 2 runs (6 atoms, 81 k-points): 7 s (bands at 11 k-points) and 12 s (bands at 58 k-points) on 4 vCPUs (AMD EPYC).", "r²SCAN+SOC single point with band energies, 3 runs (6 atoms, 81 k-points): from 9 s (bands at 31 k-points) to 17 s (bands at 110 k-points) on 16 vCPUs (AMD EPYC), summing to 39 s.", "r²SCAN+SOC single point with band energies, 2 runs (6 atoms, 81 k-points): 89 s (bands at 145 k-points) and 2.4 min (bands at 146 k-points) on 4 vCPUs (Intel Xeon).", "BoltzTraP2, band interpolation and Boltzmann transport, 3 runs (6 atoms, 8 bands): from 19 s to 22 s (both of those: 469 irreducible k-points) on 4 vCPUs (AMD EPYC), summing to 61 s.", "BoltzTraP2, band interpolation and search for valleys (6 atoms, 8 bands, 184 irreducible k-points): 2 s on 4 vCPUs (AMD EPYC).", "Together these used 32 vCPU-minutes."]}}